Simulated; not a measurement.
{"formula": "RbCoAsF6", "space_group": "P1", "property": "band gap", "method": {"name": "HSE06, without phonons or spin–orbit coupling", "program": "dft", "known_error": "In our tests on 44 magnetic insulators of 3d metals, HSE06 missed the measured gap, mostly an edge of absorption, by 0.7 eV on average, and was usually too wide."}, "notes": ["The least direct gap is taken within one spin.", "Excitations within a partly filled d shell can absorb light far below this gap.", "Coordinates of k are in the reciprocal axes of the conventional cell.", "The remaining notes are on the crystal's structure and ground state.", "r²SCAN+U can choose the wrong magnetic order, or give one to a crystal that really has none.", "With a U, an order of the d orbitals can distort a crystal far more than it really does."], "caution": "The crystal's structure or ground state is in some doubt; see the notes after the results.", "values": {"band_gap_eV": 5.01, "gap_type": "indirect, but nearly direct", "valence_top_at": "zone-boundary point k = (0.5, −0.5, 0.5)", "conduction_bottom_at": "zone-boundary point k = (0, 0.5, 0)", "least_direct_gap_eV": 5.03, "least_direct_gap_at": "zone-boundary point k = (0.5, −0.5, 0.5)", "sizes_of_the_largest_moments_within_atomic_spheres_μB": {"Co": 2.58}}, "structure": {"cell": {"a": 5.908, "b": 5.986, "c": 9.157, "alpha": 93.29, "beta": 83.11, "gamma": 97.08}, "sites": [["Rb", "1a", 0, 0, 0], ["Rb", "1a", 0.518, 0.9933, 0.4386], ["Co", "1a", 0.5247, 0.439, 0.1165], ["Co", "1a", 0.9888, 0.5776, 0.6549], ["As", "1a", 0.4399, 0.5325, 0.786], ["As", "1a", 0.9887, 0.5472, 0.3272], ["F", "1a", 0.1324, 0.3885, 0.8064], ["F", "1a", 0.1595, 0.7811, 0.2485], ["F", "1a", 0.1947, 0.3668, 0.1789], ["F", "1a", 0.2131, 0.5188, 0.4477], ["F", "1a", 0.2574, 0.7876, 0.7094], ["F", "1a", 0.375, 0.6774, 0.957], ["F", "1a", 0.5064, 0.3081, 0.9053], ["F", "1a", 0.6675, 0.206, 0.1829], ["F", "1a", 0.709, 0.6927, 0.194], ["F", "1a", 0.7685, 0.6839, 0.8188], ["F", "1a", 0.7916, 0.3319, 0.5779], ["F", "1a", 0.8951, 0.7579, 0.4845]], "relaxed_in": "r²SCAN+U (U = 2.3 eV on Co)", "starting_structure": "a calculated one from the Alexandria database"}, "ground_state": {"method": "r²SCAN+U", "program": "dft", "energy_above_hull_meV_per_atom": 114, "band_gap_eV": 3.81, "magnetic_order": "ferromagnetic", "kind_of_order_is_decided_in_this_method": false}, "notes_on_the_results": {"notes": ["Both edges belong to the minority spin.", "The remaining notes are on the crystal's structure and ground state.", "The crystal's relaxation began in space group P1 with 9 atoms in the primitive cell, and didn't keep that symmetry.", "The magnetic order is undecided, since the lowest states are too close to rank with confidence."]}, "run_times": {"this_property": ["HSE06 single point with band energies (18 atoms, 18 k-points, bands at 6 k-points, spin-polarised): 39 s on 16 vCPUs (AMD EPYC)."]}}